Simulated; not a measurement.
{"formula": "CrP2S6", "space_group": "R3", "property": "lattice thermal conductivity", "of": {"temperature_K": 600}, "method": {"name": "the phonons' Boltzmann equation with three-phonon, four-phonon and isotope scattering but none by electrons or spins, and wave-like tunnelling between branches, on forces from r²SCAN+rVV10", "program": "The DFT code, phono3py 4.13 and FourPhonon 1.3, with our own scripts for the force constants", "known_error": "In our test on six metals, against the lattice's part in published calculations that have the electrons' scattering, three came within 15% and three were about 2 to 4 times too high, and four carbides and nitrides that we checked for their high values were 4 to 9 times too high."}, "notes": ["The crystal is taken as perfectly ordered, and any mixing of its elements on one kind of site, as in a solid solution, would usually lower the conductivity, and greatly if their masses differ widely.", "The conductivity is a mean over directions, for the perfect lattice as it is at 0 K, whether or not that survives to this temperature.", "The force constants were fitted to the forces in 158 randomly displaced supercells, without the long-range forces of Born charges, which need a gap.", "Across weak bonds the value is the least sure: in three layered crystals, other random supercells moved it by 11 to 24%, and the ratio of the best direction to the worst by up to 37%.", "The forces are those of the ferromagnetic state that was calculated, at 0 K. Heat that the spins carry is left out, and so is their scattering of phonons. That scattering would lower the lattice's part, above all where the spins are disordered.", "The strongest bonds set the cubic forces' share, which says little of a loosely held atom.", "The carriers' medians are weighted by the heat that each mode carries, and that of the free path needn't be the product of the other two. These medians follow whichever modes still carry the heat, so more scattering can raise them.", "The carriers' speed along a direction is only its part that way, and the figures that name no direction are of the mean.", "Branches are counted from the lowest at each wavevector.", "The phonons' mesh has 1,089 wavevectors, and a listed mode's share of the heat is that of all its equivalent wavevectors together. The modes nearest Γ also stand for the longer waves that the mesh misses, so their shares, and those of the lowest frequencies, depend on the mesh.", "Tunnelling between branches is in the conductivity, and is left out of the shares of the heat and of the medians.", "An element's sites are numbered in the order in which the structure lists them.", "The heat capacity and the diffusivity too are the vibrations' alone.", "The supercells' electrons are smeared by 0.2 eV, which weakens any anomaly that comes from the Fermi surface.", "Wavevectors q are in the reciprocal axes of the conventional cell.", "The remaining notes are on the crystal's structure and ground state.", "Without a U, r²SCAN+rVV10 can turn an insulating sulfide or selenide with moments into a metal, as r²SCAN did GaV₄S₈ in our tests, though most such metals had no gap in HSE06 either.", "r²SCAN+rVV10 can give a metal moments that are too large, or that the real one lacks, and can choose the wrong order."], "caution": "Some of these results are doubtful; see the notes after them.", "values": {"conductivity_W_per_m_K": 3.9, "conductivity_by_axis_W_per_m_K": {"a": 5.4, "b": 5.4, "c": 1.0}, "isotopically_pure_conductivity_W_per_m_K": 3.9, "conductivity_in_100_nm_grains_W_per_m_K": 2.8, "conductivity_by_axis_within_one_100_nm_grain_W_per_m_K": {"a": 3.9, "b": 3.9, "c": 0.66}, "frequency_below_which_heat_is_carried_in_100_nm_grains_cm-1": {"50%": 64, "90%": 144}, "percent_of_heat_by_the_lowest_three_branches_in_100_nm_grains": 85, "lattice_thermal_diffusivity_mm2_per_s": 2.0, "isochoric_heat_capacity_MJ_per_m3_K": 1.91, "heat_carriers": {"median_free_path_nm": 26, "median_speed_km_per_s": 2.9, "median_lifetime_ps": 7.7, "percent_of_heat_capacity_that_carries_half_the_heat": 1.3}, "heat_carriers_along_the_best_direction": {"median_speed_km_per_s": 2.5, "median_lifetime_ps": 6.9, "percent_of_heat_capacity_that_carries_half_the_heat": 0.84}, "heat_carriers_along_the_worst_direction": {"median_speed_km_per_s": 1.6, "median_lifetime_ps": 14, "percent_of_heat_capacity_that_carries_half_the_heat": 0.18}, "frequency_below_which_heat_is_carried_cm-1": {"50%": 56, "90%": 118}, "percent_of_heat_by_frequency_cm-1": {"0 to 40": 36, "40 to 60": 20, "60 to 80": 16, "80 to 100": 12, "100 to 120": 6, "120 to 140": 2, "140 to 160": 1, "160 to 180": 2, "over 180": 4}, "percent_of_heat_by_branch": {"1": 20, "2": 29, "3": 41, "4": 2, "5": 1, "6": 1, "7 to 27": 8}, "modes_that_carry_the_most_heat": [{"branch": 3, "at": "q = (1/11, 0, 0)", "equivalent_wavevectors": 6, "frequency_cm-1": 34, "speed_km_per_s": 5.5, "lifetime_ps": 35, "percent_of_heat": 6.6}, {"branch": 3, "at": "q = (1/11, 0, 1/3)", "equivalent_wavevectors": 6, "frequency_cm-1": 36, "speed_km_per_s": 5.3, "lifetime_ps": 23, "percent_of_heat": 3.5}, {"branch": 3, "at": "q = (0, 1/11, 1/3)", "equivalent_wavevectors": 6, "frequency_cm-1": 35, "speed_km_per_s": 5.2, "lifetime_ps": 22, "percent_of_heat": 3.3}, {"branch": 2, "at": "q = (1/11, 0, 0)", "equivalent_wavevectors": 6, "frequency_cm-1": 20, "speed_km_per_s": 3.3, "lifetime_ps": 47, "percent_of_heat": 3.1}, {"branch": 3, "at": "q = (0, 0, 1/3)", "equivalent_wavevectors": 2, "frequency_cm-1": 20, "speed_km_per_s": 3.3, "lifetime_ps": 60, "percent_of_heat": 1.5}, {"branch": 2, "at": "q = (0, 1/11, 1/3)", "equivalent_wavevectors": 6, "frequency_cm-1": 23, "speed_km_per_s": 2.8, "lifetime_ps": 34, "percent_of_heat": 1.4}, {"branch": 3, "at": "q = (1/11, 1/11, 0)", "equivalent_wavevectors": 6, "frequency_cm-1": 57, "speed_km_per_s": 5.1, "lifetime_ps": 10, "percent_of_heat": 1.2}, {"branch": 1, "at": "q = (1/11, 0, 1/3)", "equivalent_wavevectors": 6, "frequency_cm-1": 21, "speed_km_per_s": 2.6, "lifetime_ps": 33, "percent_of_heat": 1.2}], "heat_capacity_weighted_anharmonic_linewidth_percent_of_frequency": 2.2, "cubic_forces_at_classical_thermal_displacements_percent_of_harmonic": 25, "four_phonon_percent_of_heat_carrying_phonons_scattering": 10, "tunnelling_percent_of_conductivity": 3}, "structure": {"cell": {"a": 5.848, "c": 18.893}, "sites": [["Cr", "3a", 0, 0, 0], ["P", "3a", 0, 0, 0.2754], ["P", "3a", 0, 0, 0.3909], ["S", "9b", 0.0146, 0.3576, 0.7499], ["S", "9b", 0.0154, 0.6569, 0.5834]], "relaxed_in": "r²SCAN+rVV10", "starting_structure": "a calculated one from the Alexandria database"}, "ground_state": {"method": "r²SCAN+rVV10", "program": "dft", "energy_above_hull_meV_per_atom": 79, "magnetic_order": "ferromagnetic"}, "notes_on_the_results": {"notes": ["Its phonons live so long that scattering by electrons, which is left out, may well dominate. So the conductivity may be several times too high, and fall too fast with temperature.", "In r²SCAN+rVV10 the crystal has no gap, or one of under 0.1 eV. Heat that electrons carry, which is most of a good metal's, is left out, and so is their scattering of phonons. In our test, InAs, InSb and black phosphorus, whose calculated gaps are under 0.1 eV, came within 13% of their measured conductivities. Cu, TiC and θ-TaN came within 15% of the lattice's part in published calculations that have that scattering, but W was 4 times as high. Al was about 2 to 3.5 times as high as published even without it. TiN, HfN, TaC and NbC, which were checked for their high values, were 4 to 9 times as high as published lattice parts.", "The conductivity would be 12% higher without four-phonon scattering, and 6% lower in the relaxation-time approximation.", "Our own correction for the longest sound waves, which phono3py's mesh samples poorly, gives 10% of the conductivity.", "The grains' walls are taken to scatter every phonon. The conductivity in grains includes 0.14 W/(m K) of tunnelling, which was calculated again with the walls' scattering added to the modes' widths. The values by axis within one grain include tunnelling.", "Tunnelling isn't calculated again for the mean values without four-phonon scattering and with one isotope of each element, but is held at 0.14 W/(m K).", "By the fitted force constants, the lowest optical mode at Γ is 110 cm⁻¹, with 93% of its kinetic energy on S (47% on S2 and 46% on S1); and the lowest mode of the waves that double the cell, at q = (0, 0, 3/2), is 29 cm⁻¹, moving the atoms mostly perpendicular to c, with 62% of its kinetic energy on S (31% on S2 and 31% on S1), 21% on P (10% on P1 and 10% on P2) and 18% on Cr. Under 40 cm⁻¹ the fit can be off by tens of cm⁻¹, and can hide a weak instability. A mode can be low because its atoms are heavy, so these shares needn't show which atom is held most loosely.", "A separate calculation of its harmonic spectrum, by frozen waves, found no imaginary mode at its own wavevectors."]}, "run_times": {"this_property": ["Drawing of randomly displaced supercells: 1 s on 4 vCPUs (Intel Xeon).", "r²SCAN+rVV10 single point, 162 runs (spin-polarised): from 17 s (27 atoms, 36 k-points) to 86 s (45 atoms, 60 k-points) on 16 vCPUs (AMD EPYC), summing to 87 min.", "phono3py and FourPhonon, phonon Boltzmann transport with three-phonon scattering and randomly sampled four-phonon processes, after a fit of force constants to given forces (9 atoms, 1,089 three-phonon q-points): 3.0 min on 16 vCPUs (AMD EPYC).", "Together these used 24 vCPU-hours."]}}